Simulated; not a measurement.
{"formula": "ThV2Si2C", "space_group": "P4/mmm", "property": "plasma frequency and Fermi velocity", "method": {"name": "r²SCAN", "program": "The DFT code and BoltzTraP2 26.3.1", "known_error": "In our tests on 28 metals, its plasma frequencies missed the measured ones by 13% in the median and were mostly too high, most of all in the magnets Fe and FeSn, at 1.7 and 2.6 times the measured."}, "notes": ["BoltzTraP2 interpolated the bands from 702 irreducible k-points. The sums over the Fermi surface are at 300 K, without spin–orbit coupling. The plasma frequency is Drude's, unscreened. All electrons are taken to have one mean free path λ, which isn't calculated. Correlations that make electrons heavier are left out.", "These are the figures of the magnetic order that is given, and can change much with that order.", "The remaining notes are on the crystal's structure and ground state.", "r²SCAN can give a metal moments that are too large, or that the real one lacks, and can choose the wrong order."], "caution": "The crystal's structure or ground state is in some doubt; see the notes after the results.", "values": {"plasma_frequency_eV": 2.8, "rms_fermi_velocity_1e5_m_per_s": 2.85, "resistivity_times_mean_free_path_1e-16_ohm_m2": 19.9, "lowest_plasma_frequency_eV": 1.92, "highest_plasma_frequency_eV": 3.15, "resistivity_times_mean_free_path_along_best_axis_1e-16_ohm_m2": 15.7, "resistivity_times_mean_free_path_along_worst_axis_1e-16_ohm_m2": 43.2}, "structure": {"cell": {"a": 4.088, "c": 5.436}, "sites": [["Th", "1a", 0, 0, 0], ["V", "2e", 0, 0.5, 0.5], ["Si", "2h", 0.5, 0.5, 0.2213], ["C", "1b", 0, 0, 0.5]], "relaxed_in": "r²SCAN", "starting_structure": "a calculated one from the Alexandria database"}, "ground_state": {"method": "r²SCAN", "program": "dft", "energy_above_hull_meV_per_atom": 0, "magnetic_order": "antiferromagnetic", "kind_of_order_is_decided_in_this_method": false}, "notes_on_the_results": {"notes": ["The plasma frequency is 3.15 eV in the ab plane and 1.92 along c, with a root mean square of 2.80. On their own k-mesh, these sums have 0.56 states per eV and atom at the Fermi level.", "The resistivity times λ is 15.7 × 10⁻¹⁶ Ω m² in the ab plane and 43.2 along c, with a harmonic mean of 19.9.", "The remaining notes are on the crystal's structure and ground state.", "The magnetic order is undecided, since the lowest states are too close to rank with confidence."]}, "run_times": {"this_property": ["r²SCAN single point with band energies, 7 runs (12 atoms, 576 k-points, spin-polarised): from 19 s (bands at 50 k-points) to 80 s (bands at 320 k-points) on 16 vCPUs, summing to 4.6 min.", "BoltzTraP2, band interpolation and Boltzmann transport, 4 runs (12 atoms, 16 bands): from 3 s (50 irreducible k-points) to 9 s (702 irreducible k-points) on 4 vCPUs (AMD EPYC), summing to 20 s.", "Together these used 75 vCPU-minutes."]}}